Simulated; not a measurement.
{"formula": "Ag3Te2S", "space_group": "Cmcm", "property": "electric field gradients and quadrupole couplings", "method": {"name": "r²SCAN+rVV10", "program": "dft", "known_error": "In our tests on 74 crystals, 83 quadrupole couplings of various elements lay typically 10% from the measured ones, and within 25% four times in five, though small ones can be far off."}, "notes": ["The gradients are for atoms at rest. Vzz is the tensor's principal value of largest size. A coupling is the size of eQVzz/h, for the isotope's tabulated quadrupole moment Q (Stone, IAEA, INDC(NDS)-0833, 2021). A site's number counts its element's sites in the structure's order.", "Spin–orbit coupling is left out, which can move the gradients at and beside Te. In our tests it moved some heavy elements' by next to nothing, and Bi's in Bi₂Se₃ by over half."], "caution": "Some of these results are doubtful; see the notes after them.", "values": {"sites": {"Ag1": {"Vzz_1e21_V_per_m2": 12.9, "asymmetry": 0.04}, "Ag2": {"Vzz_1e21_V_per_m2": -6.24, "asymmetry": 0.19}, "Te": {"Vzz_1e21_V_per_m2": 52.4, "asymmetry": 0.27}, "S": {"Vzz_1e21_V_per_m2": -1.23, "asymmetry": 0.91, "Vzz_axis": "along a", "isotope": "33S", "quadrupole_coupling_size_MHz": 2.06, "highest_NQR_line_MHz": 1.16}}}, "structure": {"cell": {"a": 4.19, "b": 7.95, "c": 19.044}, "sites": [["Ag", "4c", 0, 0.0645, 0.25], ["Ag", "8f", 0, 0.1536, 0.6261], ["Te", "8f", 0, 0.4781, 0.5706], ["S", "4c", 0, 0.7419, 0.25]], "relaxed_in": "r²SCAN+rVV10", "starting_structure": "a calculated one, made by putting other elements into a structure from the Materials Project or the Crystallography Open Database and relaxing it with the learned potential PET-OMat"}, "ground_state": {"method": "r²SCAN+rVV10", "program": "dft", "energy_above_hull_meV_per_atom": 53, "magnetic_order": "none"}, "notes_on_the_results": {"notes": ["At S, a coarser mesh of k-points changes the gradient by 9%.", "By Löwdin's projections, S's p orbital along the axis of Vzz holds 1.66 electrons, and the two across it 1.65 each on average. These counts move charge from anions to cations, so they compare only between sites with like neighbours, and to about 0.03 electron. In our tests an imbalance of under 0.2 electron followed the gradient poorly.", "At Ag1, Ag2 and Te, a coarser mesh of k-points may change the gradient by up to a quarter, or by 0.04 × 10²¹ V/m² where it is small.", "Where the asymmetry is near 1, Vzz's sign and axis say little."]}, "run_times": {"this_property": ["r²SCAN+rVV10 single point with electric field gradients, 2 runs (12 atoms): 12 s (320 k-points) and 20 s (720 k-points) on 16 vCPUs (AMD EPYC).", "r²SCAN+rVV10 single point (12 atoms, 320 k-points): 16 s on 16 vCPUs (AMD EPYC).", "Together these used 13 vCPU-minutes."]}}